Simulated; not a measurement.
{"material": "amorphous Nb₀.₅Ti₀.₅O₁.₃₇N₀.₅₉ on GaN", "family": "amorphous insulators on GaN and silicon carbide", "design": {"channel": "GaN", "host": "Ti", "guest": "Nb", "share": 0.5, "nitrogen": 0.3}, "what": "one periodic stack of amorphous Nb₀.₅Ti₀.₅O₁.₃₇N₀.₅₉ and GaN(0001), with two interfaces", "formula": "Ga120Nb19Ti19H18N145O57", "method": "Quenched from the melt with the learned potential PET-MAD, and partly relaxed in r²SCAN with the channel's inner planes held. The barriers use this stack's line-up, HSE06 edges for the channel, and dielectric-dependent PBE0 edges for the vibrating glass. The channel is two mirrored halves, whose backs are capped with hydrogen and face each other across a gap.", "check_against_measurements": {"summary": "Barriers for holes were compared with 18 photoemission values from three groups, mostly of simple oxides on GaN. A change of insulator within one group's values was 0.63 eV off, against 1.03 eV for predicting no change, but among the metal oxides alone it was hardly better than predicting no change. Barriers for electrons failed the same check (1.6 eV off, no better than no change), and oxynitrides, the interface's own dipole and the other properties are unchecked.", "properties": {"barrier for holes": {"bar": "missed, with an error in a change of 0.63 eV, where 0.5 was allowed and predicting no change gives 1.03", "least_change_taken_as_resolved": "0.65 eV"}}, "failed": {"barrier for electrons": "an error in a change of 1.63 eV, against a bar of 0.50 and 1.60 for predicting no change"}}, "known_limit": "Against 12 measured cases on GaN and SiC, ten of this method's conduction edges were within about 0.8 eV, as often high as low. MgO's was about 3 eV too low, and that of an oxide of Al and Ti 1.5 eV too high. So a change in the barrier for electrons between insulators was no better than predicting none.", "caveats": ["By our own rule, a cell is partly crystallised if its cations' strongest Bragg peak is over half a perfect crystal's. Glassy ones have 0.15 to 0.4 of it, and some lie between.", "The hybrid's gaps of these glasses can miss those of real films by about 2 eV either way. Silica's is 9.9 eV against a measured 8.9 (Afanas'ev and Stesmans, 2000), and MgO's barriers on GaN are 2.3 eV for holes and 0.1 for electrons, against a measured 1.2 and 2.8 (Supardan and colleagues, 2019)."], "against_photoemission": "This very pair wasn't compared. In the check's TiO₂ on GaN, the insulator's conduction edge over the channel's valence edge is 0.53 eV above one group's measured value, and the barrier for holes is 0.34 eV above one group's measured value. Nitrogen moves the valence edge, and this design may miss by another amount.", "quench_ps": 13.8, "partly_crystallised": false, "strongest_bragg_peak_of_the_cations": 0.26, "barriers_ev": {"electrons": 0.137, "holes": -0.237}, "r2scan_gap_at_one_k_point_ev": 1.629, "largest_force_left_ev_angstrom": 0.099, "structure_from_learned_potential": {"lattice_angstrom": [[9.567, 5.524, 0.0], [-9.567, 5.524, 0.0], [0.0, 0.0, 47.015]], "sites_fractional": [["Ga", 0.9941, 0.5011, 0.5965], ["Ga", 0.1625, 0.8346, 0.5976], ["Ga", 0.9948, 0.0035, 0.5972], ["Ga", 0.1593, 0.3332, 0.5987], ["Ga", 0.3303, 0.6721, 0.5977], ["Ga", 0.3272, 0.169, 0.5963], ["Ga", 0.4933, 0.5013, 0.5953], ["Ga", 0.6622, 0.8342, 0.5964], ["Ga", 0.4933, 0.002, 0.5976], ["Ga", 0.6607, 0.3328, 0.5964], ["Ga", 0.831, 0.6692, 0.5954], ["Ga", 0.8285, 0.1712, 0.5962], ["N", 0.1627, 0.6676, 0.5838], ["N", 0.3273, 0.0014, 0.5834], ["N", 0.161, 0.1681, 0.5834], ["N", 0.3249, 0.5019, 0.5837], ["N", 0.4966, 0.8373, 0.5836], ["N", 0.4957, 0.3355, 0.5831], ["N", 0.6622, 0.6664, 0.5826], ["N", 0.8282, 0.0028, 0.5833], ["N", 0.6596, 0.1656, 0.5831], ["N", 0.827, 0.4997, 0.5828], ["N", 0.9996, 0.8392, 0.583], ["N", 0.9969, 0.3368, 0.583], ["Ga", 0.1664, 0.6668, 0.5419], ["Ga", 0.3325, 1.0, 0.5418], ["Ga", 0.1657, 0.1669, 0.5418], ["Ga", 0.3313, 0.5, 0.5419], ["Ga", 0.4996, 0.834, 0.5418], ["Ga", 0.4997, 0.3336, 0.5414], ["Ga", 0.6662, 0.6666, 0.5412], ["Ga", 0.8329, 0.0004, 0.5417], ["Ga", 0.6656, 0.166, 0.5415], ["Ga", 0.8325, 0.4997, 0.5413], ["Ga", 0.0008, 0.8348, 0.5416], ["Ga", 0.0003, 0.334, 0.5417], ["N", 0.0, 0.5, 0.5279], ["N", 0.1667, 0.8333, 0.5279], ["N", 0.0, 0.0, 0.5279], ["N", 0.1667, 0.3333, 0.5279], ["N", 0.3333, 0.6667, 0.5279], ["N", 0.3333, 0.1667, 0.5279], ["N", 0.5, 0.5, 0.5279], ["N", 0.6667, 0.8333, 0.5279], ["N", 0.5, 0.0, 0.5279], ["N", 0.6667, 0.3333, 0.5279], ["N", 0.8333, 0.6667, 0.5279], ["N", 0.8333, 0.1667, 0.5279], ["Ga", 0.0, 0.5, 0.4863], ["Ga", 0.1667, 0.8333, 0.4863], ["Ga", 0.0, 0.0, 0.4863], ["Ga", 0.1667, 0.3333, 0.4863], ["Ga", 0.3333, 0.6667, 0.4863], ["Ga", 0.3333, 0.1667, 0.4863], ["Ga", 0.5, 0.5, 0.4863], ["Ga", 0.6667, 0.8333, 0.4863], ["Ga", 0.5, 0.0, 0.4863], ["Ga", 0.6667, 0.3333, 0.4863], ["Ga", 0.8333, 0.6667, 0.4863], ["Ga", 0.8333, 0.1667, 0.4863], ["N", 0.1667, 0.6667, 0.4727], ["N", 0.3333, 1.0, 0.4727], ["N", 0.1667, 0.1667, 0.4727], ["N", 0.3333, 0.5, 0.4727], ["N", 0.5, 0.8333, 0.4727], ["N", 0.5, 0.3333, 0.4727], ["N", 0.6667, 0.6667, 0.4727], ["N", 0.8333, 1.0, 0.4727], ["N", 0.6667, 0.1667, 0.4727], ["N", 0.8333, 0.5, 0.4727], ["N", 0.0, 0.8333, 0.4727], ["N", 1.0, 0.3333, 0.4727], ["Ga", 0.1667, 0.6667, 0.4311], ["Ga", 0.3333, 1.0, 0.4311], ["Ga", 0.1667, 0.1667, 0.4311], ["Ga", 0.3333, 0.5, 0.4311], ["Ga", 0.5, 0.8333, 0.4311], ["Ga", 0.5, 0.3333, 0.4311], ["Ga", 0.6667, 0.6667, 0.4311], ["Ga", 0.8333, 1.0, 0.4311], ["Ga", 0.6667, 0.1667, 0.4311], ["Ga", 0.8333, 0.5, 0.4311], ["Ga", 0.0, 0.8333, 0.4311], ["Ga", 1.0, 0.3333, 0.4311], ["N", 0.0, 0.5, 0.4174], ["N", 0.1667, 0.8333, 0.4174], ["N", 0.0, 0.0, 0.4174], ["N", 0.1667, 0.3333, 0.4174], ["N", 0.3333, 0.6667, 0.4174], ["N", 0.3333, 0.1667, 0.4174], ["N", 0.5, 0.5, 0.4174], ["N", 0.6667, 0.8333, 0.4174], ["N", 0.5, 0.0, 0.4174], ["N", 0.6667, 0.3333, 0.4174], ["N", 0.8333, 0.6667, 0.4174], ["N", 0.8333, 0.1667, 0.4174], ["Ga", 0.0, 0.5, 0.3758], ["Ga", 0.1667, 0.8333, 0.3758], ["Ga", 0.0, 0.0, 0.3758], ["Ga", 0.1667, 0.3333, 0.3758], ["Ga", 0.3333, 0.6667, 0.3758], ["Ga", 0.3333, 0.1667, 0.3758], ["Ga", 0.5, 0.5, 0.3758], ["Ga", 0.6667, 0.8333, 0.3758], ["Ga", 0.5, 0.0, 0.3758], ["Ga", 0.6667, 0.3333, 0.3758], ["Ga", 0.8333, 0.6667, 0.3758], ["Ga", 0.8333, 0.1667, 0.3758], ["N", 0.1667, 0.6667, 0.3622], ["N", 0.3333, 1.0, 0.3622], ["N", 0.1667, 0.1667, 0.3622], ["N", 0.3333, 0.5, 0.3622], ["N", 0.5, 0.8333, 0.3622], ["N", 0.5, 0.3333, 0.3622], ["N", 0.6667, 0.6667, 0.3622], ["N", 0.8333, 1.0, 0.3622], ["N", 0.6667, 0.1667, 0.3622], ["N", 0.8333, 0.5, 0.3622], ["N", 0.0, 0.8333, 0.3622], ["N", 1.0, 0.3333, 0.3622], ["H", 0.3333, 1.0, 0.3405], ["H", 0.1667, 0.1667, 0.3405], ["H", 0.3333, 0.5, 0.3405], ["H", 0.5, 0.8333, 0.3405], ["H", 0.6667, 0.6667, 0.3405], ["H", 0.6667, 0.1667, 0.3405], ["H", 0.8333, 0.5, 0.3405], ["H", 0.0, 0.8333, 0.3405], ["H", 1.0, 0.3333, 0.3405], ["Ga", 0.0045, 0.5035, 0.0001], ["Ga", 0.1679, 0.8349, 0.0011], ["Ga", 0.0016, 0.0028, 0.0006], ["Ga", 0.1639, 0.3304, 0.0004], ["Ga", 0.3358, 0.6682, 0.0016], ["Ga", 0.3364, 0.1697, 0.9992], ["Ga", 0.5034, 0.4959, 0.9992], ["Ga", 0.6696, 0.835, 0.0008], ["Ga", 0.5023, 0.0011, 0.0018], ["Ga", 0.6732, 0.3358, 0.9984], ["Ga", 0.8355, 0.6687, 0.001], ["Ga", 0.8354, 0.1677, 0.0005], ["N", 0.1702, 0.6698, 0.0145], ["N", 0.335, 0.0016, 0.0133], ["N", 0.1695, 0.1679, 0.014], ["N", 0.3351, 0.4982, 0.0121], ["N", 0.5035, 0.8342, 0.0145], ["N", 0.5049, 0.3313, 0.0137], ["N", 0.667, 0.6664, 0.0131], ["N", 0.8346, 0.0011, 0.0141], ["N", 0.6689, 0.1689, 0.0136], ["N", 0.8358, 0.5021, 0.0136], ["N", 0.0013, 0.8344, 0.0139], ["N", 0.0004, 0.3358, 0.014], ["Ga", 0.1668, 0.667, 0.0557], ["Ga", 0.3335, 0.0006, 0.0552], ["Ga", 0.1674, 0.1668, 0.0553], ["Ga", 0.3337, 0.4993, 0.0548], ["Ga", 0.5007, 0.8335, 0.0558], ["Ga", 0.5009, 0.3327, 0.0549], ["Ga", 0.6664, 0.6663, 0.0551], ["Ga", 0.8336, 0.0003, 0.0555], ["Ga", 0.6674, 0.1678, 0.0552], ["Ga", 0.8333, 0.4997, 0.0551], ["Ga", 0.0001, 0.8334, 0.0555], ["Ga", 0.0, 0.3338, 0.0553], ["N", 0.0, 0.5, 0.0689], ["N", 0.1667, 0.8333, 0.0689], ["N", 0.0, 0.0, 0.0689], ["N", 0.1667, 0.3333, 0.0689], ["N", 0.3333, 0.6667, 0.0689], ["N", 0.3333, 0.1667, 0.0689], ["N", 0.5, 0.5, 0.0689], ["N", 0.6667, 0.8333, 0.0689], ["N", 0.5, 0.0, 0.0689], ["N", 0.6667, 0.3333, 0.0689], ["N", 0.8333, 0.6667, 0.0689], ["N", 0.8333, 0.1667, 0.0689], ["Ga", 0.0, 0.5, 0.1105], ["Ga", 0.1667, 0.8333, 0.1105], ["Ga", 0.0, 0.0, 0.1105], ["Ga", 0.1667, 0.3333, 0.1105], ["Ga", 0.3333, 0.6667, 0.1105], ["Ga", 0.3333, 0.1667, 0.1105], ["Ga", 0.5, 0.5, 0.1105], ["Ga", 0.6667, 0.8333, 0.1105], ["Ga", 0.5, 0.0, 0.1105], ["Ga", 0.6667, 0.3333, 0.1105], ["Ga", 0.8333, 0.6667, 0.1105], ["Ga", 0.8333, 0.1667, 0.1105], ["N", 0.1667, 0.6667, 0.1241], ["N", 0.3333, 1.0, 0.1241], ["N", 0.1667, 0.1667, 0.1241], ["N", 0.3333, 0.5, 0.1241], ["N", 0.5, 0.8333, 0.1241], ["N", 0.5, 0.3333, 0.1241], ["N", 0.6667, 0.6667, 0.1241], ["N", 0.8333, 1.0, 0.1241], ["N", 0.6667, 0.1667, 0.1241], ["N", 0.8333, 0.5, 0.1241], ["N", 0.0, 0.8333, 0.1241], ["N", 1.0, 0.3333, 0.1241], ["Ga", 0.1667, 0.6667, 0.1657], ["Ga", 0.3333, 1.0, 0.1657], ["Ga", 0.1667, 0.1667, 0.1657], ["Ga", 0.3333, 0.5, 0.1657], ["Ga", 0.5, 0.8333, 0.1657], ["Ga", 0.5, 0.3333, 0.1657], ["Ga", 0.6667, 0.6667, 0.1657], ["Ga", 0.8333, 1.0, 0.1657], ["Ga", 0.6667, 0.1667, 0.1657], ["Ga", 0.8333, 0.5, 0.1657], ["Ga", 0.0, 0.8333, 0.1657], ["Ga", 1.0, 0.3333, 0.1657], ["N", 0.0, 0.5, 0.1793], ["N", 0.1667, 0.8333, 0.1793], ["N", 0.0, 0.0, 0.1793], ["N", 0.1667, 0.3333, 0.1793], ["N", 0.3333, 0.6667, 0.1793], ["N", 0.3333, 0.1667, 0.1793], ["N", 0.5, 0.5, 0.1793], ["N", 0.6667, 0.8333, 0.1793], ["N", 0.5, 0.0, 0.1793], ["N", 0.6667, 0.3333, 0.1793], ["N", 0.8333, 0.6667, 0.1793], ["N", 0.8333, 0.1667, 0.1793], ["Ga", 0.0, 0.5, 0.221], ["Ga", 0.1667, 0.8333, 0.221], ["Ga", 0.0, 0.0, 0.221], ["Ga", 0.1667, 0.3333, 0.221], ["Ga", 0.3333, 0.6667, 0.221], ["Ga", 0.3333, 0.1667, 0.221], ["Ga", 0.5, 0.5, 0.221], ["Ga", 0.6667, 0.8333, 0.221], ["Ga", 0.5, 0.0, 0.221], ["Ga", 0.6667, 0.3333, 0.221], ["Ga", 0.8333, 0.6667, 0.221], ["Ga", 0.8333, 0.1667, 0.221], ["N", 0.1667, 0.6667, 0.2346], ["N", 0.3333, 1.0, 0.2346], ["N", 0.1667, 0.1667, 0.2346], ["N", 0.3333, 0.5, 0.2346], ["N", 0.5, 0.8333, 0.2346], ["N", 0.5, 0.3333, 0.2346], ["N", 0.6667, 0.6667, 0.2346], ["N", 0.8333, 1.0, 0.2346], ["N", 0.6667, 0.1667, 0.2346], ["N", 0.8333, 0.5, 0.2346], ["N", 0.0, 0.8333, 0.2346], ["N", 1.0, 0.3333, 0.2346], ["H", 0.3333, 1.0, 0.2563], ["H", 0.1667, 0.1667, 0.2563], ["H", 0.3333, 0.5, 0.2563], ["H", 0.5, 0.8333, 0.2563], ["H", 0.6667, 0.6667, 0.2563], ["H", 0.6667, 0.1667, 0.2563], ["H", 0.8333, 0.5, 0.2563], ["H", 0.0, 0.8333, 0.2563], ["H", 1.0, 0.3333, 0.2563], ["O", 0.6143, 0.5897, 0.8538], ["O", 0.4402, 0.153, 0.7407], ["O", 0.8709, 0.5189, 0.682], ["Ti", 0.62, 0.2683, 0.7282], ["Nb", 0.7918, 0.5257, 0.7603], ["Ti", 0.5879, 0.5789, 0.8919], ["N", 0.865, 0.7069, 0.6346], ["N", 0.6598, 0.8041, 0.8089], ["Ti", 0.2818, 0.1422, 0.7611], ["O", 0.2736, 0.288, 0.741], ["N", 0.1991, 0.6798, 0.7942], ["O", 0.6793, 0.7527, 0.9067], ["Nb", 0.725, 0.6734, 0.7149], ["Nb", 0.3008, 0.8546, 0.7776], ["N", 0.3504, 0.7875, 0.9142], ["N", 0.0215, 0.5451, 0.9609], ["O", 0.3362, 0.1901, 0.6356], ["Ti", 0.2193, 0.5604, 0.817], ["O", 0.83, 0.1644, 0.961], ["N", 0.3334, 0.1699, 0.9582], ["O", 0.0116, 0.6372, 0.9129], ["O", 0.2532, 0.6468, 0.8525], ["O", 0.4461, 0.8723, 0.7537], ["N", 0.3624, 0.0203, 0.6855], ["Nb", 0.1583, 0.6942, 0.9386], ["O", 0.0965, 0.0472, 0.7512], ["O", 0.1697, 0.8481, 0.9601], ["Nb", 0.001, 0.2214, 0.931], ["Nb", 0.2708, 0.3271, 0.6688], ["Nb", 0.0524, 0.7529, 0.7225], ["O", 0.454, 0.4985, 0.6346], ["O", 0.84, 0.2054, 0.6351], ["N", 0.2776, 0.0077, 0.7958], ["Ti", 0.4152, 0.9897, 0.9039], ["N", 0.6999, 0.3463, 0.9566], ["O", 0.5359, 0.1763, 0.9169], ["Ti", 0.509, 0.8434, 0.9437], ["Ti", 0.6396, 0.9551, 0.8201], ["Nb", 0.8202, 0.3513, 0.6625], ["N", 0.6392, 0.0922, 0.727], ["O", 0.2457, 0.9796, 0.9094], ["O", 0.1235, 0.3825, 0.9082], ["Ti", 0.4314, 0.9633, 0.7211], ["O", 0.9905, 0.5904, 0.743], ["Nb", 0.8289, 0.8272, 0.6576], ["N", 0.6505, 0.7744, 0.7293], ["N", 0.7558, 0.3339, 0.7579], ["N", 0.6604, 0.4786, 0.731], ["O", 0.8547, 0.023, 0.9166], ["O", 0.4352, 0.3769, 0.9066], ["N", 0.1057, 0.204, 0.6909], ["O", 0.8331, 0.6702, 0.9599], ["O", 0.965, 0.5074, 0.6359], ["Ti", 0.9674, 0.1721, 0.6592], ["O", 0.1156, 0.2996, 0.962], ["O", 0.3889, 0.5544, 0.8111], ["O", 0.4264, 0.3016, 0.6833], ["Ti", 0.7347, 0.96, 0.8808], ["N", 0.7733, 0.0873, 0.8512], ["N", 0.188, 0.0187, 0.8516], ["O", 0.6459, 0.6717, 0.677], ["O", 0.5236, 0.9943, 0.962], ["Ti", 0.6999, 0.1795, 0.9349], ["Ti", 0.4978, 0.3188, 0.939], ["N", 0.2217, 0.879, 0.7406], ["Nb", 0.5841, 0.6188, 0.8143], ["Ti", 0.2659, 0.3611, 0.8931], ["Ti", 0.9889, 0.6729, 0.6581], ["Nb", 0.4673, 0.6403, 0.6583], ["O", 0.6101, 0.9881, 0.9125], ["O", 0.4037, 0.9427, 0.8676], ["O", 0.359, 0.7087, 0.6378], ["O", 0.1381, 0.7363, 0.6877], ["O", 0.0442, 0.3989, 0.8218], ["Ti", 0.8148, 0.1879, 0.7563], ["Ti", 0.8422, 0.8705, 0.9369], ["O", 0.4026, 0.5716, 0.8897], ["O", 0.3433, 0.7007, 0.9625], ["O", 0.6627, 0.8301, 0.9601], ["O", 0.8913, 0.9422, 0.8675], ["O", 0.8764, 0.7301, 0.7441], ["Nb", 0.0804, 0.1963, 0.733], ["N", 0.3365, 0.5112, 0.6831], ["N", 0.9165, 0.7852, 0.6898], ["O", 0.5689, 0.8343, 0.8613], ["O", 0.3103, 0.26, 0.7924], ["O", 0.8028, 0.9886, 0.6789], ["O", 0.6561, 0.8051, 0.6351], ["O", 0.7074, 0.5152, 0.9104], ["O", 0.4508, 0.2113, 0.8361], ["Nb", 0.4677, 0.1833, 0.662], ["O", 0.9599, 0.0051, 0.6371], ["O", 0.8524, 0.2705, 0.9141], ["N", 0.9941, 0.9912, 0.9606], ["O", 0.1625, 0.8091, 0.6371], ["O", 0.649, 0.3066, 0.6359], ["Nb", 0.3646, 0.0284, 0.8329], ["O", 0.9776, 0.8602, 0.9138], ["Ti", 0.3901, 0.7293, 0.8771], ["Nb", 0.9187, 0.2016, 0.8225], ["Nb", 0.0622, 0.9903, 0.8828], ["O", 0.4585, 0.0074, 0.6369], ["O", 0.9132, 0.2848, 0.6838], ["Nb", 0.707, 0.9598, 0.7142], ["O", 0.6473, 0.2648, 0.687], ["O", 0.4669, 0.9388, 0.8125], ["O", 0.4485, 0.8479, 0.6921], ["O", 0.5169, 0.4599, 0.9614], ["O", 0.6955, 0.557, 0.7919], ["O", 0.2472, 0.3204, 0.8558], ["N", 0.7736, 0.1125, 0.7944], ["Nb", 0.2191, 0.1859, 0.8267], ["Nb", 0.8387, 0.5308, 0.9379], ["N", 0.0339, 0.1245, 0.8184], ["Ti", 0.331, 0.8677, 0.6631], ["Ti", 0.17, 0.0327, 0.9409], ["N", 0.1343, 0.2992, 0.6386], ["N", 0.8614, 0.0576, 0.7367], ["O", 0.0113, 0.3012, 0.7537], ["N", 0.1358, 0.1559, 0.9095]]}, "structure_after_r2scan": {"lattice_angstrom": [[9.567, 5.524, 0.0], [-9.567, 5.524, 0.0], [0.0, 0.0, 47.015]], "sites_fractional": [["Ga", 0.9948, 0.4984, 0.5962], ["Ga", 0.1634, 0.8327, 0.5969], ["Ga", 0.9958, 0.0005, 0.5972], ["Ga", 0.1604, 0.3302, 0.5988], ["Ga", 0.3309, 0.6686, 0.5976], ["Ga", 0.3287, 0.1666, 0.5967], ["Ga", 0.4939, 0.4999, 0.5967], ["Ga", 0.6632, 0.8315, 0.5971], ["Ga", 0.4941, 0.9992, 0.5967], ["Ga", 0.6616, 0.3301, 0.5967], ["Ga", 0.8318, 0.6668, 0.595], ["Ga", 0.8299, 0.168, 0.5964], ["N", 0.1636, 0.6653, 0.5836], ["N", 0.3284, 0.9998, 0.583], ["N", 0.1625, 0.1657, 0.5834], ["N", 0.3261, 0.4995, 0.5839], ["N", 0.4974, 0.834, 0.5835], ["N", 0.4969, 0.3344, 0.5836], ["N", 0.6622, 0.664, 0.5828], ["N", 0.829, 0.0001, 0.5834], ["N", 0.6616, 0.1637, 0.583], ["N", 0.8276, 0.497, 0.5827], ["N", 0.0004, 0.8371, 0.5827], ["N", 0.9979, 0.3341, 0.5831], ["Ga", 0.1666, 0.6665, 0.5419], ["Ga", 0.3325, 0.0, 0.5417], ["Ga", 0.166, 0.1666, 0.542], ["Ga", 0.3317, 0.4997, 0.5422], ["Ga", 0.4999, 0.8336, 0.5419], ["Ga", 0.4999, 0.3338, 0.5418], ["Ga", 0.6659, 0.6662, 0.5415], ["Ga", 0.8328, 1.0, 0.5419], ["Ga", 0.6661, 0.166, 0.5416], ["Ga", 0.8325, 0.4993, 0.5414], ["Ga", 0.0009, 0.8348, 0.5415], ["Ga", 0.0005, 0.3336, 0.5418], ["N", 0.0, 0.5, 0.5279], ["N", 0.1667, 0.8333, 0.5279], ["N", 0.0, 0.0, 0.5279], ["N", 0.1667, 0.3333, 0.5279], ["N", 0.3333, 0.6667, 0.5279], ["N", 0.3333, 0.1667, 0.5279], ["N", 0.5, 0.5, 0.5279], ["N", 0.6667, 0.8333, 0.5279], ["N", 0.5, 0.0, 0.5279], ["N", 0.6667, 0.3333, 0.5279], ["N", 0.8333, 0.6667, 0.5279], ["N", 0.8333, 0.1667, 0.5279], ["Ga", 0.0, 0.5, 0.4863], ["Ga", 0.1667, 0.8333, 0.4863], ["Ga", 0.0, 0.0, 0.4863], ["Ga", 0.1667, 0.3333, 0.4863], ["Ga", 0.3333, 0.6667, 0.4863], ["Ga", 0.3333, 0.1667, 0.4863], ["Ga", 0.5, 0.5, 0.4863], ["Ga", 0.6667, 0.8333, 0.4863], ["Ga", 0.5, 0.0, 0.4863], ["Ga", 0.6667, 0.3333, 0.4863], ["Ga", 0.8333, 0.6667, 0.4863], ["Ga", 0.8333, 0.1667, 0.4863], ["N", 0.1667, 0.6667, 0.4727], ["N", 0.3333, 1.0, 0.4727], ["N", 0.1667, 0.1667, 0.4727], ["N", 0.3333, 0.5, 0.4727], ["N", 0.5, 0.8333, 0.4727], ["N", 0.5, 0.3333, 0.4727], ["N", 0.6667, 0.6667, 0.4727], ["N", 0.8333, 1.0, 0.4727], ["N", 0.6667, 0.1667, 0.4727], ["N", 0.8333, 0.5, 0.4727], ["N", 0.0, 0.8333, 0.4727], ["N", 1.0, 0.3333, 0.4727], ["Ga", 0.1667, 0.6667, 0.4311], ["Ga", 0.3333, 1.0, 0.4311], ["Ga", 0.1667, 0.1667, 0.4311], ["Ga", 0.3333, 0.5, 0.4311], ["Ga", 0.5, 0.8333, 0.4311], ["Ga", 0.5, 0.3333, 0.4311], ["Ga", 0.6667, 0.6667, 0.4311], ["Ga", 0.8333, 1.0, 0.4311], ["Ga", 0.6667, 0.1667, 0.4311], ["Ga", 0.8333, 0.5, 0.4311], ["Ga", 0.0, 0.8333, 0.4311], ["Ga", 1.0, 0.3333, 0.4311], ["N", 0.0, 0.5, 0.4174], ["N", 0.1667, 0.8333, 0.4174], ["N", 0.0, 0.0, 0.4174], ["N", 0.1667, 0.3333, 0.4174], ["N", 0.3333, 0.6667, 0.4174], ["N", 0.3333, 0.1667, 0.4174], ["N", 0.5, 0.5, 0.4174], ["N", 0.6667, 0.8333, 0.4174], ["N", 0.5, 0.0, 0.4174], ["N", 0.6667, 0.3333, 0.4174], ["N", 0.8333, 0.6667, 0.4174], ["N", 0.8333, 0.1667, 0.4174], ["Ga", 0.0, 0.5, 0.3758], ["Ga", 0.1667, 0.8333, 0.3758], ["Ga", 0.0, 0.0, 0.3758], ["Ga", 0.1667, 0.3333, 0.3758], ["Ga", 0.3333, 0.6667, 0.3758], ["Ga", 0.3333, 0.1667, 0.3758], ["Ga", 0.5, 0.5, 0.3758], ["Ga", 0.6667, 0.8333, 0.3758], ["Ga", 0.5, 0.0, 0.3758], ["Ga", 0.6667, 0.3333, 0.3758], ["Ga", 0.8333, 0.6667, 0.3758], ["Ga", 0.8333, 0.1667, 0.3758], ["N", 0.1667, 0.6667, 0.3622], ["N", 0.3333, 1.0, 0.3622], ["N", 0.1667, 0.1667, 0.3622], ["N", 0.3333, 0.5, 0.3622], ["N", 0.5, 0.8333, 0.3622], ["N", 0.5, 0.3333, 0.3622], ["N", 0.6667, 0.6667, 0.3622], ["N", 0.8333, 1.0, 0.3622], ["N", 0.6667, 0.1667, 0.3622], ["N", 0.8333, 0.5, 0.3622], ["N", 0.0, 0.8333, 0.3622], ["N", 1.0, 0.3333, 0.3622], ["H", 0.3333, 1.0, 0.3405], ["H", 0.1667, 0.1667, 0.3405], ["H", 0.3333, 0.5, 0.3405], ["H", 0.5, 0.8333, 0.3405], ["H", 0.6667, 0.6667, 0.3405], ["H", 0.6667, 0.1667, 0.3405], ["H", 0.8333, 0.5, 0.3405], ["H", 0.0, 0.8333, 0.3405], ["H", 1.0, 0.3333, 0.3405], ["Ga", 0.0057, 0.5031, 1.0], ["Ga", 0.1691, 0.8348, 0.0011], ["Ga", 0.0028, 0.0031, 0.0002], ["Ga", 0.1645, 0.3299, 0.9998], ["Ga", 0.3356, 0.6677, 0.0012], ["Ga", 0.3376, 0.1691, 0.9988], ["Ga", 0.5043, 0.495, 0.9984], ["Ga", 0.6697, 0.8335, 0.0001], ["Ga", 0.5035, 0.0008, 0.0017], ["Ga", 0.6742, 0.3349, 0.9981], ["Ga", 0.8363, 0.6681, 0.0005], ["Ga", 0.8361, 0.1664, 0.0001], ["N", 0.1709, 0.6699, 0.0146], ["N", 0.3362, 0.0013, 0.0135], ["N", 0.1709, 0.1679, 0.0138], ["N", 0.336, 0.4979, 0.0118], ["N", 0.5041, 0.8334, 0.0143], ["N", 0.5058, 0.3311, 0.0135], ["N", 0.6677, 0.6653, 0.0128], ["N", 0.8348, 0.9997, 0.0139], ["N", 0.6706, 0.1686, 0.0135], ["N", 0.8368, 0.502, 0.0134], ["N", 0.002, 0.8342, 0.0137], ["N", 0.0011, 0.3348, 0.0138], ["Ga", 0.1669, 0.6671, 0.0557], ["Ga", 0.3337, 0.0007, 0.0552], ["Ga", 0.1676, 0.167, 0.0551], ["Ga", 0.3338, 0.4992, 0.0545], ["Ga", 0.5008, 0.8334, 0.0556], ["Ga", 0.501, 0.3326, 0.0547], ["Ga", 0.6664, 0.6662, 0.0548], ["Ga", 0.8335, 0.0001, 0.0552], ["Ga", 0.6676, 0.1679, 0.0551], ["Ga", 0.8333, 0.4998, 0.0549], ["Ga", 0.0001, 0.8334, 0.0553], ["Ga", 0.0001, 0.3336, 0.0552], ["N", 0.0, 0.5, 0.0689], ["N", 0.1667, 0.8333, 0.0689], ["N", 0.0, 0.0, 0.0689], ["N", 0.1667, 0.3333, 0.0689], ["N", 0.3333, 0.6667, 0.0689], ["N", 0.3333, 0.1667, 0.0689], ["N", 0.5, 0.5, 0.0689], ["N", 0.6667, 0.8333, 0.0689], ["N", 0.5, 0.0, 0.0689], ["N", 0.6667, 0.3333, 0.0689], ["N", 0.8333, 0.6667, 0.0689], ["N", 0.8333, 0.1667, 0.0689], ["Ga", 0.0, 0.5, 0.1105], ["Ga", 0.1667, 0.8333, 0.1105], ["Ga", 0.0, 0.0, 0.1105], ["Ga", 0.1667, 0.3333, 0.1105], ["Ga", 0.3333, 0.6667, 0.1105], ["Ga", 0.3333, 0.1667, 0.1105], ["Ga", 0.5, 0.5, 0.1105], ["Ga", 0.6667, 0.8333, 0.1105], ["Ga", 0.5, 0.0, 0.1105], ["Ga", 0.6667, 0.3333, 0.1105], ["Ga", 0.8333, 0.6667, 0.1105], ["Ga", 0.8333, 0.1667, 0.1105], ["N", 0.1667, 0.6667, 0.1241], ["N", 0.3333, 1.0, 0.1241], ["N", 0.1667, 0.1667, 0.1241], ["N", 0.3333, 0.5, 0.1241], ["N", 0.5, 0.8333, 0.1241], ["N", 0.5, 0.3333, 0.1241], ["N", 0.6667, 0.6667, 0.1241], ["N", 0.8333, 1.0, 0.1241], ["N", 0.6667, 0.1667, 0.1241], ["N", 0.8333, 0.5, 0.1241], ["N", 0.0, 0.8333, 0.1241], ["N", 1.0, 0.3333, 0.1241], ["Ga", 0.1667, 0.6667, 0.1657], ["Ga", 0.3333, 1.0, 0.1657], ["Ga", 0.1667, 0.1667, 0.1657], ["Ga", 0.3333, 0.5, 0.1657], ["Ga", 0.5, 0.8333, 0.1657], ["Ga", 0.5, 0.3333, 0.1657], ["Ga", 0.6667, 0.6667, 0.1657], ["Ga", 0.8333, 1.0, 0.1657], ["Ga", 0.6667, 0.1667, 0.1657], ["Ga", 0.8333, 0.5, 0.1657], ["Ga", 0.0, 0.8333, 0.1657], ["Ga", 1.0, 0.3333, 0.1657], ["N", 0.0, 0.5, 0.1793], ["N", 0.1667, 0.8333, 0.1793], ["N", 0.0, 0.0, 0.1793], ["N", 0.1667, 0.3333, 0.1793], ["N", 0.3333, 0.6667, 0.1793], ["N", 0.3333, 0.1667, 0.1793], ["N", 0.5, 0.5, 0.1793], ["N", 0.6667, 0.8333, 0.1793], ["N", 0.5, 0.0, 0.1793], ["N", 0.6667, 0.3333, 0.1793], ["N", 0.8333, 0.6667, 0.1793], ["N", 0.8333, 0.1667, 0.1793], ["Ga", 0.0, 0.5, 0.221], ["Ga", 0.1667, 0.8333, 0.221], ["Ga", 0.0, 0.0, 0.221], ["Ga", 0.1667, 0.3333, 0.221], ["Ga", 0.3333, 0.6667, 0.221], ["Ga", 0.3333, 0.1667, 0.221], ["Ga", 0.5, 0.5, 0.221], ["Ga", 0.6667, 0.8333, 0.221], ["Ga", 0.5, 0.0, 0.221], ["Ga", 0.6667, 0.3333, 0.221], ["Ga", 0.8333, 0.6667, 0.221], ["Ga", 0.8333, 0.1667, 0.221], ["N", 0.1667, 0.6667, 0.2346], ["N", 0.3333, 1.0, 0.2346], ["N", 0.1667, 0.1667, 0.2346], ["N", 0.3333, 0.5, 0.2346], ["N", 0.5, 0.8333, 0.2346], ["N", 0.5, 0.3333, 0.2346], ["N", 0.6667, 0.6667, 0.2346], ["N", 0.8333, 1.0, 0.2346], ["N", 0.6667, 0.1667, 0.2346], ["N", 0.8333, 0.5, 0.2346], ["N", 0.0, 0.8333, 0.2346], ["N", 1.0, 0.3333, 0.2346], ["H", 0.3333, 1.0, 0.2563], ["H", 0.1667, 0.1667, 0.2563], ["H", 0.3333, 0.5, 0.2563], ["H", 0.5, 0.8333, 0.2563], ["H", 0.6667, 0.6667, 0.2563], ["H", 0.6667, 0.1667, 0.2563], ["H", 0.8333, 0.5, 0.2563], ["H", 0.0, 0.8333, 0.2563], ["H", 1.0, 0.3333, 0.2563], ["O", 0.6233, 0.5766, 0.8539], ["O", 0.4492, 0.1335, 0.7413], ["O", 0.8737, 0.5108, 0.682], ["Ti", 0.6285, 0.2403, 0.7282], ["Nb", 0.7984, 0.5039, 0.7593], ["Ti", 0.5975, 0.573, 0.8916], ["N", 0.8667, 0.701, 0.634], ["N", 0.675, 0.7921, 0.8086], ["Ti", 0.3034, 0.1403, 0.7614], ["O", 0.2942, 0.2862, 0.741], ["N", 0.2207, 0.6657, 0.7937], ["O", 0.7, 0.7516, 0.9057], ["Nb", 0.736, 0.6564, 0.7144], ["Nb", 0.3191, 0.8383, 0.7759], ["N", 0.3528, 0.7843, 0.9137], ["N", 0.0239, 0.544, 0.9608], ["O", 0.3418, 0.1834, 0.6359], ["Ti", 0.2372, 0.5489, 0.8178], ["O", 0.8321, 0.159, 0.9608], ["N", 0.3392, 0.1651, 0.9579], ["O", 0.0175, 0.6344, 0.9127], ["O", 0.2734, 0.6433, 0.8527], ["O", 0.4669, 0.8578, 0.753], ["N", 0.3763, 0.0038, 0.6854], ["Nb", 0.1646, 0.6958, 0.9384], ["O", 0.1233, 0.0415, 0.7494], ["O", 0.174, 0.8494, 0.9603], ["Nb", 0.0057, 0.2174, 0.9306], ["Nb", 0.286, 0.3254, 0.6677], ["Nb", 0.0586, 0.7229, 0.7212], ["O", 0.4549, 0.4994, 0.6357], ["O", 0.8454, 0.1978, 0.6353], ["N", 0.2968, 0.9934, 0.7936], ["Ti", 0.4219, 0.9862, 0.9029], ["N", 0.7007, 0.3429, 0.9565], ["O", 0.5409, 0.1722, 0.9166], ["Ti", 0.5128, 0.8447, 0.944], ["Ti", 0.6578, 0.9426, 0.8203], ["Nb", 0.8263, 0.3424, 0.6625], ["N", 0.6488, 0.0719, 0.7249], ["O", 0.2473, 0.9727, 0.9083], ["O", 0.1285, 0.3777, 0.9078], ["Ti", 0.4366, 0.9288, 0.7183], ["O", 0.9938, 0.5588, 0.7408], ["Nb", 0.8321, 0.8193, 0.6577], ["N", 0.6685, 0.7593, 0.7301], ["N", 0.7645, 0.3117, 0.7577], ["N", 0.6704, 0.4592, 0.7303], ["O", 0.8611, 0.0194, 0.9159], ["O", 0.4467, 0.3721, 0.9058], ["N", 0.1202, 0.1979, 0.6902], ["O", 0.8366, 0.6698, 0.9594], ["O", 0.9653, 0.4996, 0.6354], ["Ti", 0.9787, 0.1681, 0.6594], ["O", 0.1201, 0.3001, 0.9615], ["O", 0.4032, 0.5406, 0.8106], ["O", 0.4319, 0.2884, 0.6832], ["Ti", 0.7588, 0.9457, 0.8798], ["N", 0.7974, 0.0773, 0.8515], ["N", 0.2187, 0.0293, 0.8518], ["O", 0.6518, 0.6645, 0.6772], ["O", 0.527, 0.996, 0.9624], ["Ti", 0.7024, 0.1735, 0.9347], ["Ti", 0.5052, 0.3161, 0.939], ["N", 0.234, 0.8418, 0.7384], ["Nb", 0.598, 0.6051, 0.8137], ["Ti", 0.2763, 0.3611, 0.8937], ["Ti", 0.9884, 0.6647, 0.6577], ["Nb", 0.4709, 0.6432, 0.6611], ["O", 0.6088, 0.9805, 0.9136], ["O", 0.42, 0.9393, 0.8669], ["O", 0.3568, 0.7009, 0.6375], ["O", 0.1448, 0.7198, 0.6851], ["O", 0.059, 0.3936, 0.8221], ["Ti", 0.8414, 0.1834, 0.7568], ["Ti", 0.8513, 0.8645, 0.9361], ["O", 0.4194, 0.5745, 0.8919], ["O", 0.3401, 0.7005, 0.9624], ["O", 0.662, 0.8257, 0.9598], ["O", 0.9145, 0.9298, 0.8673], ["O", 0.8902, 0.7086, 0.7433], ["Nb", 0.104, 0.1922, 0.7322], ["N", 0.3431, 0.5032, 0.6841], ["N", 0.9252, 0.7738, 0.6887], ["O", 0.587, 0.8295, 0.8609], ["O", 0.3304, 0.2562, 0.793], ["O", 0.814, 0.9811, 0.6798], ["O", 0.6581, 0.801, 0.6355], ["O", 0.7171, 0.5102, 0.91], ["O", 0.4789, 0.2064, 0.8323], ["Nb", 0.4748, 0.1711, 0.6619], ["O", 0.9629, 0.999, 0.6368], ["O", 0.8569, 0.2648, 0.9143], ["N", 0.0005, 0.9952, 0.9602], ["O", 0.1643, 0.8065, 0.6362], ["O", 0.6521, 0.2982, 0.6359], ["Nb", 0.3865, 0.024, 0.8301], ["O", 0.9911, 0.8621, 0.9155], ["Ti", 0.4073, 0.7317, 0.8773], ["Nb", 0.9379, 0.1958, 0.823], ["Nb", 0.0901, 0.9911, 0.8828], ["O", 0.4581, 0.9979, 0.6357], ["O", 0.923, 0.2801, 0.6838], ["Nb", 0.7282, 0.9493, 0.7161], ["O", 0.6535, 0.2491, 0.6865], ["O", 0.4875, 0.9286, 0.8121], ["O", 0.4486, 0.8144, 0.6893], ["O", 0.5171, 0.4567, 0.9608], ["O", 0.7011, 0.5408, 0.791], ["O", 0.2684, 0.3342, 0.8561], ["N", 0.7974, 0.1048, 0.7947], ["Nb", 0.245, 0.1948, 0.8281], ["Nb", 0.8462, 0.5287, 0.9381], ["N", 0.0601, 0.1251, 0.8193], ["Ti", 0.3285, 0.85, 0.6604], ["Ti", 0.1735, 0.027, 0.9413], ["N", 0.1408, 0.2951, 0.6386], ["N", 0.8851, 0.0506, 0.7374], ["O", 0.0333, 0.2953, 0.7536], ["N", 0.145, 0.1551, 0.9084]]}, "definitions": "The barrier for holes is the channel's valence edge less the insulator's, and that for electrons is the insulator's conduction edge less the channel's. By our own rule, the glass's valence edge passes over one filled level for every 20 anions, which in oxides usually puts it 0.2 to 0.7 eV under the highest, and with nitrogen can put it further. Its conduction edge passes over up to as many empty levels that are spread over fewer than ten atoms.", "run_times": ["r²SCAN and HSE06 on the channel's crystal (4 atoms): 11 s on 16 vCPUs (Intel Xeon).", "melt, quench and vibrations of the glass with PET-MAD, 6 runs (106 atoms): 2,206 to 2,935 s each on 4 vCPUs (AMD EPYC).", "r²SCAN relaxation of the glass in the DFT code, with no result: 943 s on 16 vCPUs (Intel Xeon).", "r²SCAN relaxation of the glass in the DFT code, 5 runs (106 atoms): 494 to 1,170 s each on 16 vCPUs (Intel Xeon).", "levels of the glass in the DFT code, once with HSE06 and twice with dielectric-dependent PBE0, 5 runs (106 atoms): 465 to 590 s each on 16 vCPUs (Intel Xeon).", "melt and quench of the insulator on the channel with PET-MAD, 10 runs (288 atoms): 866 to 2,618 s each on 16 vCPUs (AMD EPYC, Intel Xeon).", "r²SCAN relaxation of the stack in the DFT code, 10 runs (378 atoms): 513 to 1,168 s each on 16 vCPUs (Intel Xeon)."]}